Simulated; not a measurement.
{"formula": "Sr6RhAg2", "space_group": "P2_1/c", "property": "orbital make-up of the electronic states", "method": {"name": "r²SCAN, with Löwdin's projections of the states", "program": "our DFT code", "known_error": "In our tests on 61 crystals, our DFT code and VASP agreed within 0.05 eV on a centre and 1 point on a share nine times in ten, but another choice of orbitals often changes a share by 10 to 60% of itself, and typically moves a centre by 0.1 eV, or by 0.3 for an early metal's d and 0.7 for a metal's p."}, "notes": ["Our DFT code projects the states on free atoms' orbitals, made orthogonal by Löwdin's method, and our own script averages over energy, so counts and shares are approximate.", "A shell's centre is the mean energy of the middle 80% of its filled states, over all its element's atoms, and its marks are the means around their 10% and 90% points. Its count includes its share of the bonds, so a formally empty shell has one too.", "Energies are from the Fermi level, and states are counted down to −12 eV. A shell may have gaps between its marks, so its centre is a mean and needn't be a level. Weight in a distant band can pull a mark far out, and the centre too.", "Densities of states are of both spins, and are converged to about 5%, except beside narrow peaks and in dips. Those at the Fermi level are averaged over about 0.1 eV, so beside a steep edge they take in its tail.", "The rest of the states lies in shells that aren't named, such as most elements' outer s, or in no orbital, as between the atoms. Most metals' empty p shells aren't projected on, so their neighbours' counts and shares take in part of that weight.", "The empty d shell of Sr is projected on for the shares, and not for the counts.", "The d shell of Sr is wide enough to take in part of the neighbours' states, so its weight at the Fermi level can be too high."], "values": {"filled_shells": {"Rh 4d": {"electrons_per_atom": 9.2, "centre_eV": -1.83, "lower_mark_eV": -2.0, "upper_mark_eV": -1.5}, "Ag 4d": {"electrons_per_atom": 9.9, "centre_eV": -4.92, "lower_mark_eV": -5.0, "upper_mark_eV": -4.8}}, "states_at_the_fermi_level_per_eV_per_atom": 0.58, "mean_states_per_eV_per_atom_in_ranges_from_the_fermi_level": {"−1.5 to 0 eV": 0.53, "−0.3 to 0 eV": 0.48, "0 to 0.3 eV": 0.68, "0 to 1.5 eV": 0.96}, "shares_at_the_fermi_level_percent": {"Sr 4d": 63, "Rh 4d": 2, "Ag 4d": 1, "the rest": 34}, "states_at_the_fermi_level_per_eV_per_atom_of_its_element": {"Sr 4d": 0.55, "Rh 4d": 0.12, "Ag 4d": 0.016}}, "structure": {"cell": {"a": 7.472, "b": 8.452, "c": 13.216, "beta": 123.96}, "sites": [["Sr", "4e", 0.1072, 0.0381, 0.2463], ["Sr", "4e", 0.2206, 0.6923, 0.0633], ["Sr", "4e", 0.3885, 0.1664, 0.0634], ["Rh", "2a", 0, 0, 0], ["Ag", "4e", 0.295, 0.1151, 0.7436]], "relaxed_in": "r²SCAN", "starting_structure": "a calculated one from the Alexandria database"}, "ground_state": {"method": "r²SCAN", "program": "our DFT code", "energy_above_hull_meV_per_atom": 17, "magnetic_order": "none"}, "notes_on_the_results": {"notes": ["Within 1.5 eV of the Fermi level the density of states, per eV and atom and averaged over about 0.1 eV, is highest (1.44) at the upper end of that range. Within 1.5 eV of the Fermi level it is lowest (0.45) at −0.20 eV."]}, "run_times": {"this_property": ["Our DFT code, r²SCAN single point with density of states, 2 runs (18 atoms, 100 k-points, 432-point k-mesh for the density of states): 1.8 to 1.9 min each on 16 vCPUs (AMD EPYC).", "Of these, the runs added for the analysis of the shells (methods run: r²SCAN) used 28 vCPU-minutes.", "Of these, the runs added for the analysis of the Fermi level (methods run: r²SCAN) used 31 vCPU-minutes.", "A calculation may also rest on runs that weren't added for it."]}}